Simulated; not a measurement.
{"formula": "Ag2Pt3O8", "space_group": "C2/m", "property": "electric field gradients and quadrupole couplings", "method": {"name": "r²SCAN", "program": "dft", "known_error": "In our tests on 74 crystals, none a known magnet or with a U, 83 quadrupole couplings lay typically 10% from the measured ones, but small ones can be far off, and in four salts with nearly degenerate d orbitals Fe's Mössbauer splittings were mostly 1.6 to 3 times too large."}, "notes": ["The gradients are for atoms at rest. Vzz is the tensor's principal value of largest size. A coupling is the size of eQVzz/h, for the isotope's tabulated quadrupole moment Q (Stone, IAEA, INDC(NDS)-0833, 2021). A site's number counts its element's sites in the structure's order.", "Spin–orbit coupling is left out, which can move the gradients at and beside Pt. In our tests it moved some heavy elements' by next to nothing, and Bi's in Bi₂Se₃ by over half.", "The gradients are those of the magnetic state, whose order, uneven filling of the orbitals or slight distortion can give a site a gradient or an asymmetry that the structure's symmetry forbids. Where it makes a site's atoms differ, the largest is given. An NQR line leaves out the hyperfine field of that order, which would split it.", "The remaining notes are on the crystal's structure and ground state.", "Without a U, r²SCAN can turn an insulating oxide or halide with moments into a metal.", "r²SCAN can give a metal moments that are too large, or that the real one lacks, and can choose the wrong order."], "caution": "Some of these results are doubtful; see the notes after them.", "values": {"sites": {"Ag": {"Vzz_1e21_V_per_m2": -3.05, "asymmetry": 0.63}, "Pt1": {"Vzz_1e21_V_per_m2": null}, "Pt2": {"Vzz_1e21_V_per_m2": null}, "O1": {"Vzz_1e21_V_per_m2": -7.15, "asymmetry": 0.17, "Vzz_axis": "at 69° to its shortest bond (to Pt)", "isotope": "17O", "quadrupole_coupling_size_MHz": 4.42, "highest_NQR_line_MHz": 1.32}, "O2": {"Vzz_1e21_V_per_m2": -12.1, "asymmetry": 0.44, "Vzz_axis": "at 84° to its shortest bond (to Pt)", "isotope": "17O", "quadrupole_coupling_size_MHz": 7.5, "highest_NQR_line_MHz": 2.17}, "O3": {"Vzz_1e21_V_per_m2": -8.17, "asymmetry": 0.51, "Vzz_axis": "at 85° to its shortest bond (to Pt)", "isotope": "17O", "quadrupole_coupling_size_MHz": 5.06, "highest_NQR_line_MHz": 1.45}}}, "structure": {"cell": {"a": 10.729, "b": 6.199, "c": 5.293, "beta": 106.09}, "sites": [["Ag", "4i", 0.2929, 0, 0.8846], ["Pt", "2a", 0, 0, 0], ["Pt", "4h", 0, 0.2537, 0.5], ["O", "4i", 0.0961, 0, 0.3897], ["O", "4i", 0.3977, 0, 0.5708], ["O", "8j", 0.1066, 0.2202, 0.8722]], "relaxed_in": "r²SCAN", "starting_structure": "a calculated one from the Alexandria database"}, "ground_state": {"method": "r²SCAN", "program": "dft", "energy_above_hull_meV_per_atom": 50, "magnetic_order": "ferromagnetic", "kind_of_order_is_decided_in_this_method": false}, "notes_on_the_results": {"notes": ["In 10²¹ V/m², Vzz comes out as +7.98 (asymmetry 0.35) at Pt1 and −4.15 (asymmetry 0.43) at Pt2. That isn't given as a value, since it's what is left of large parts that cancel, on which our codes have disagreed.", "By Löwdin's projections, O1's p orbital along the axis of Vzz holds 1.73 electrons, and the two across it 1.57 each on average; O2's p orbital along the axis of Vzz holds 1.80 electrons, and the two across it 1.53 each on average; O3's p orbital along the axis of Vzz holds 1.76 electrons, and the two across it 1.57 each on average. These counts move charge from anions to cations, so they compare only between sites with like neighbours, and to about 0.03 electron. In our tests such counts followed large changes of a gradient, but not always those of about 10%.", "At Ag, a coarser mesh of k-points may change the gradient by up to a quarter, or by 0.04 × 10²¹ V/m² where it is small.", "The remaining notes are on the crystal's structure and ground state.", "The magnetic order is undecided, since the lowest states are too close to rank with confidence.", "Spin–orbit coupling takes the ground state's density of states at the Fermi level from 0.22 to 0.28 per eV per atom."]}, "run_times": {"this_property": ["r²SCAN single point with electric field gradients, 2 runs (13 atoms, spin-polarised): 43 s (512 k-points) and 72 s (1,188 k-points) on 16 vCPUs (AMD EPYC).", "r²SCAN single point (13 atoms, 512 k-points, spin-polarised): 56 s on 16 vCPUs (AMD EPYC).", "Together these used 46 vCPU-minutes."]}}